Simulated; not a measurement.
{"formula": "Na2Be4(B2O5)(BO3)2", "space_group": "P1", "property": "the gap and the moments in a hybrid functional", "method": {"name": "a hybrid functional, starting from the crystal as relaxed in r²SCAN", "program": "dft", "settings": {"hybrid": "r2SCAN0"}, "run_in": "r²SCAN0", "as_run": ["The DFT code calculated the crystal as relaxed in r²SCAN, with no atom moved, in r²SCAN0, which has 25% exact exchange at every range, with the rest of exchange and correlation from r²SCAN."], "in_general": "Bands and any moments are made self-consistent in the hybrid from the ground state's magnetic order, with atoms held and without spin–orbit coupling. The less a crystal screens, the more exact exchange it needs. In our tests against 125 nonmagnetic solids' measured gaps, HSE06 was mostly nearer where PBE0 gave under 5 eV, which averaged 0.5 too wide. PBE0 was nearer above. Beyond 6.5 eV both fell short. The DFT code gives the levels and the moments, and our own scripts find the band edges among them."}, "notes": ["The DFT code calculated the crystal as relaxed in r²SCAN, with no atom moved, in r²SCAN0, which has 25% exact exchange at every range, with the rest of exchange and correlation from r²SCAN."], "values": {"band_gap_by_r²SCAN0_in_eV": 7.91}, "structure": {"cell": {"a": 8.833, "b": 12.73, "c": 15.227, "alpha": 90, "beta": 89.98, "gamma": 69.61}, "sites": [["Na", "1a", 0, 0, 0], ["Na", "1a", 0.0038, 0.5012, 0.6624], ["Na", "1a", 0.0246, 0.4315, 0.2057], ["Na", "1a", 0.0282, 0.9516, 0.5334], ["Na", "1a", 0.1128, 0.5442, 0.9013], ["Na", "1a", 0.1223, 0.9852, 0.7621], ["Na", "1a", 0.1273, 0.4668, 0.4373], ["Na", "1a", 0.1839, 0.9072, 0.2991], ["Na", "1a", 0.475, 0.0304, 0.7975], ["Na", "1a", 0.5234, 0.485, 0.9381], ["Na", "1a", 0.5262, 0.9624, 0.2608], ["Na", "1a", 0.5279, 0.4134, 0.4033], ["Na", "1a", 0.623, 0.0028, 0.0396], ["Na", "1a", 0.6254, 0.513, 0.7014], ["Na", "1a", 0.6471, 0.96, 0.5085], ["Na", "1a", 0.6575, 0.4373, 0.1597], ["Be", "1a", 0.0341, 0.7934, 0.8874], ["Be", "1a", 0.0352, 0.264, 0.0613], ["Be", "1a", 0.0439, 0.2723, 0.5518], ["Be", "1a", 0.0623, 0.7396, 0.3931], ["Be", "1a", 0.0979, 0.1872, 0.8896], ["Be", "1a", 0.1036, 0.6871, 0.0554], ["Be", "1a", 0.1071, 0.1499, 0.3971], ["Be", "1a", 0.1124, 0.6582, 0.5622], ["Be", "1a", 0.2892, 0.2979, 0.8066], ["Be", "1a", 0.3009, 0.7772, 0.6369], ["Be", "1a", 0.3088, 0.2537, 0.3092], ["Be", "1a", 0.3149, 0.7701, 0.1462], ["Be", "1a", 0.3312, 0.1813, 0.6459], ["Be", "1a", 0.3337, 0.7, 0.809], ["Be", "1a", 0.3338, 0.1772, 0.1374], ["Be", "1a", 0.3586, 0.6506, 0.3028], ["Be", "1a", 0.5326, 0.2803, 0.0627], ["Be", "1a", 0.5395, 0.7896, 0.8976], ["Be", "1a", 0.5453, 0.253, 0.5557], ["Be", "1a", 0.5504, 0.7547, 0.39], ["Be", "1a", 0.5905, 0.1911, 0.8955], ["Be", "1a", 0.6067, 0.6686, 0.0521], ["Be", "1a", 0.6109, 0.6771, 0.5612], ["Be", "1a", 0.6182, 0.1462, 0.388], ["Be", "1a", 0.7911, 0.2928, 0.8114], ["Be", "1a", 0.8071, 0.7627, 0.1475], ["Be", "1a", 0.8076, 0.7856, 0.6382], ["Be", "1a", 0.8154, 0.2526, 0.3065], ["Be", "1a", 0.8282, 0.6971, 0.8055], ["Be", "1a", 0.8342, 0.1656, 0.1389], ["Be", "1a", 0.8356, 0.189, 0.6475], ["Be", "1a", 0.8544, 0.6542, 0.3127], ["B", "1a", 0.0611, 0.2392, 0.7244], ["B", "1a", 0.072, 0.725, 0.7249], ["B", "1a", 0.0782, 0.1944, 0.2259], ["B", "1a", 0.0829, 0.708, 0.2247], ["B", "1a", 0.3025, 0.2464, 0.9748], ["B", "1a", 0.3053, 0.4828, 0.0923], ["B", "1a", 0.3118, 0.7465, 0.9765], ["B", "1a", 0.3158, 0.9854, 0.9392], ["B", "1a", 0.3174, 0.4588, 0.2605], ["B", "1a", 0.3219, 0.9711, 0.1088], ["B", "1a", 0.3299, 0.9783, 0.6079], ["B", "1a", 0.3308, 0.2029, 0.4747], ["B", "1a", 0.3339, 0.7057, 0.4753], ["B", "1a", 0.3405, 0.9572, 0.4389], ["B", "1a", 0.3455, 0.4883, 0.7642], ["B", "1a", 0.3493, 0.4576, 0.5933], ["B", "1a", 0.5644, 0.7467, 0.7248], ["B", "1a", 0.5659, 0.2298, 0.7267], ["B", "1a", 0.5738, 0.2062, 0.2244], ["B", "1a", 0.5897, 0.6927, 0.2235], ["B", "1a", 0.8002, -0.0072, 0.8502], ["B", "1a", 0.8081, 0.2376, 0.9759], ["B", "1a", 0.8166, 0.7393, 0.9756], ["B", "1a", 0.8166, 0.4719, 0.5176], ["B", "1a", 0.8185, 0.2191, 0.4749], ["B", "1a", 0.8197, 0.9869, 0.682], ["B", "1a", 0.8203, 0.4553, 0.3519], ["B", "1a", 0.8259, 0.7197, 0.4742], ["B", "1a", 0.8353, 0.9627, 0.1821], ["B", "1a", 0.8403, 0.4889, 0.8478], ["B", "1a", 0.8436, 0.4695, 0.0161], ["B", "1a", 0.8674, 0.9475, 0.3512], ["O", "1a", 0.0045, 0.7116, 0.1469], ["O", "1a", 0.011, 0.177, 0.303], ["O", "1a", 0.0153, 0.6901, 0.302], ["O", "1a", 0.1875, 0.0192, 0.4155], ["O", "1a", 0.2017, 0.5281, 0.5681], ["O", "1a", 0.207, 0.255, 0.7239], ["O", "1a", 0.2096, 0.5592, 0.0358], ["O", "1a", 0.213, 0.7469, 0.7237], ["O", "1a", 0.2126, 0.0584, 0.8824], ["O", "1a", 0.2166, 0.2213, 0.225], ["O", "1a", 0.2191, 0.2618, 0.8975], ["O", "1a", 0.228, 0.2389, 0.0522], ["O", "1a", 0.2293, 0.7243, 0.2273], ["O", "1a", 0.23, 0.7574, 0.898], ["O", "1a", 0.2309, 0.7557, 0.0544], ["O", "1a", 0.2435, 0.7237, 0.5511], ["O", "1a", 0.244, 0.2238, 0.5513], ["O", "1a", 0.2465, 0.4749, 0.1771], ["O", "1a", 0.248, 0.2093, 0.3972], ["O", "1a", 0.2501, 0.9089, 0.6314], ["O", "1a", 0.2616, 0.4275, 0.7994], ["O", "1a", 0.2597, 0.9751, 0.0235], ["O", "1a", 0.2617, 0.6945, 0.3977], ["O", "1a", 0.2875, 0.3836, 0.3155], ["O", "1a", 0.307, 0.8949, 0.1667], ["O", "1a", 0.3531, 0.0534, 0.6643], ["O", "1a", 0.3835, 0.5667, 0.8118], ["O", "1a", 0.3952, 0.0453, 0.1312], ["O", "1a", 0.3954, 0.9694, 0.5231], ["O", "1a", 0.405, 0.4671, 0.6783], ["O", "1a", 0.408, 0.5202, 0.2862], ["O", "1a", 0.4456, 0.8858, 0.3818], ["O", "1a", 0.446, 0.3808, 0.5376], ["O", "1a", 0.4556, 0.412, 0.0695], ["O", "1a", 0.4638, 0.2333, 0.9766], ["O", "1a", 0.4673, 0.9207, 0.9149], ["O", "1a", 0.4752, 0.7231, 0.9738], ["O", "1a", 0.4836, 0.7498, 0.8022], ["O", "1a", 0.4881, 0.2237, 0.8043], ["O", "1a", 0.4902, 0.7023, 0.4764], ["O", "1a", 0.4906, 0.2167, 0.1474], ["O", "1a", 0.4958, 0.1791, 0.4753], ["O", "1a", 0.4993, 0.21, 0.6498], ["O", "1a", 0.5, 0.7202, 0.6492], ["O", "1a", 0.5066, 0.1834, 0.2998], ["O", "1a", 0.511, 0.6908, 0.1463], ["O", "1a", 0.5145, 0.6911, 0.302], ["O", "1a", 0.6921, 0.5385, 0.0362], ["O", "1a", 0.6962, 0.0611, 0.9089], ["O", "1a", 0.7063, 0.2532, 0.7264], ["O", "1a", 0.7098, 0.763, 0.7237], ["O", "1a", 0.7215, 0.2191, 0.2247], ["O", "1a", 0.719, 0.2582, 0.9005], ["O", "1a", 0.7242, 0.0171, 0.3835], ["O", "1a", 0.7269, 0.5504, 0.5747], ["O", "1a", 0.7318, 0.2397, 0.0546], ["O", "1a", 0.7349, 0.7502, 0.5494], ["O", "1a", 0.7359, 0.2242, 0.3968], ["O", "1a", 0.7365, 0.7452, 0.8977], ["O", "1a", 0.74, 0.222, 0.5525], ["O", "1a", 0.7407, 0.734, 0.0529], ["O", "1a", 0.743, 0.6965, 0.2239], ["O", "1a", 0.7449, -0.005, 0.7641], ["O", "1a", 0.7471, 0.7245, 0.3962], ["O", "1a", 0.7488, 0.8952, 0.164], ["O", "1a", 0.7517, 0.4604, 0.4355], ["O", "1a", 0.7586, 0.423, 0.8192], ["O", "1a", 0.7984, 0.3814, 0.2931], ["O", "1a", 0.8108, 0.9083, 0.6243], ["O", "1a", 0.8478, 0.039, 0.1225], ["O", "1a", 0.8659, 0.5661, 0.7936], ["O", "1a", 0.8998, 0.0571, 0.6614], ["O", "1a", 0.9064, 0.4774, 0.9326], ["O", "1a", 0.9051, 0.523, 0.3309], ["O", "1a", 0.9106, 0.9553, 0.2635], ["O", "1a", 0.9318, 0.3926, 0.075], ["O", "1a", 0.9519, 0.9243, 0.8726], ["O", "1a", 0.9696, 0.404, 0.5377], ["O", "1a", 0.9725, 0.7395, 0.9744], ["O", "1a", 0.9726, 0.2123, 0.9746], ["O", "1a", 0.9776, 0.2083, 0.4747], ["O", "1a", 0.9795, 0.8718, 0.4022], ["O", "1a", 0.9842, 0.2376, 0.6468], ["O", "1a", 0.9893, 0.2248, 0.8015], ["O", "1a", 0.9919, 0.685, 0.4757], ["O", "1a", 0.9972, 0.724, 0.8036], ["O", "1a", 1.0019, 0.7033, 0.6499], ["O", "1a", 1.003, 0.1926, 0.1473]], "relaxed_in": "r²SCAN", "starting_structure": "a measured one from the Crystallography Open Database"}, "notes_on_the_results": {"notes": ["Band gap (r²SCAN0): 7.91 eV, direct, at Γ. r²SCAN's own gap is 5.65 eV, and direct."]}, "run_times": {"this_calculation": ["r²SCAN0 single point with band energies (168 atoms, 4 k-points, bands at 1 k-point): 2.7 min on 32 vCPUs (AMD EPYC)."]}}